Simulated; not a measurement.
{"conductor": "Al3Hf (D022)", "space_group": "I4/mmm (139)", "shape": "a free-standing wire along [001]", "atoms_in_the_bare_cut's_repeat": "Al27Hf9", "nominal_diameter_nm_at_r²SCAN's_lattice": 0.94, "series": ["The wires of Al3Hf (D022) along [001]"], "about": "The ballistic conductance counts the channels that are open along the current, with the atoms at rest. It's the most that this perfect periodic structure could pass, with ideal contacts, and isn't a resistivity: a real line conducts far less once it's longer than a mean free path, and roughness can scatter its surface's states most.", "method": "Plane-wave PAW DFT in VASP, in r²SCAN, PBEsol, RPBE and PBEsol+SOC, at 450 eV, with the datasets Al and Hf_pv, about 11 Å of vacuum and no dipole correction. The structure is r²SCAN's, and in PBEsol and RPBE it's scaled evenly to that method's own bulk volume, without being relaxed again. PBEsol+SOC adds spin–orbit coupling to PBEsol's converged potential, without further self-consistency. The self-consistent run, which gives the work function, has a Gaussian smearing of 0.06 eV, and k-points that span 60 Å or more. In its fixed potential we took the bands and their slopes at 24 k-points in r²SCAN, on a mesh that is 3 times as fine near the Fermi level. Our own script then continued each level linearly across its cell of that mesh, found the chemical potential at 300 K, and averaged the number of open channels over the electrons' energies. The bulk's values are calculated likewise, along the same direction. The nominal diameter and cross-section are those of a cylinder that holds the conductor's atoms at the bulk's mean volume for an atom. The excess energy is at 0 K, over as much of the bulk crystal as its atoms make. 1 fΩ m² is 10⁻¹⁵ Ω m², and one quantum is 77.5 µS.", "structure_found_by": "Of the round cuts of about this diameter through the crystal, we took the one that breaks the fewest bonds for its girth and keeps near the formula, by a count of bonds and not by DFT. It keeps r²SCAN's bulk lattice along its axis, in the shortest repeat. PBEsol relaxed all its atoms, both as cut and from a shaken start with no symmetry. The shaken one ended 1.056 eV lower, and r²SCAN then relaxed that. Longer repeats and other packings weren't searched, so it needn't be the lowest form, and a real wire might reconstruct or break up. r²SCAN's relaxation has 0.1 eV of smearing, and k-points that span 80 Å or more. With those it also tried a start with parallel moments and one with mixed signs. No moment of 0.1 μB stayed that lowers the cell by 3 meV, so the final runs start with no spin.", "tests": "Our sums gave free electrons' exact conductance within 1% in one, two and three dimensions, but they can miscount at a node or a small gap, usually upwards, unless the mesh there is very fine. Several metals' bulk conductances are within about 1% of those that a second code, our DFT code, gave by another method, and CoSi's and CuAl2's within 3%. A finer mesh moved most tested bulks' by at most about 1%. In six wires, of Cu, Ru, Mo, NiAl, CoSi and NbAs, a cutoff of 600 eV, 5 Å more vacuum or denser k-points in the self-consistent run moved r²SCAN's conductance by at most 1.3%, its excess energy by 0.2% and its work function by 0.09 eV (2%). Two other settings matter more. ", "lab_check": "The conductance hasn't been checked against measurements. The work functions missed our check, on 24 clean faces of ten elements, in films of 1.5 nm or more, against Derry, Kern and Worth's recommended values (as arXiv:1902.07811 quotes them). On average r²SCAN's were 0.28 eV (5.9%) off, PBEsol's 0.20 eV (4.2%) and RPBE's 0.41 eV (8.7%), mostly too low, where our mark was 5%. Their changes between faces were 38 to 43% off, against a mark of 35%, though about 89% had the right sign.", "doubts": ["Some of these results are doubtful; see the notes after them."], "results": {"r²SCAN": {"ballistic_conductance_along": {"[001]": {"in_quanta_of_2e2_over_h": 2.01, "per_area_of_the_cross_section_per_fOhm_m2": 0.226, "the_bulk's_per_fOhm_m2": 0.474, "over_the_bulk's": 0.477, "quanta_with_the_chemical_potential_shifted_by_eV": {"-0.2": 2.27, "-0.1": 2.22, "+0.1": 0.79, "+0.2": 1.51}, "conductivity_over_the_bulk's_if_all_states_had_one_lifetime": 0.136}}, "density_of_states_at_the_chemical_potential_per_eV_and_atom_of_the_conductor": 0.472, "the_bulk's_density_of_states": 0.289, "work_function_eV": 4.12, "excess_energy_eV_per_atom": 0.859, "excess_energy_per_nominal_surface_J_m2": 1.9}, "PBEsol": {"lengths_scaled_by": 0.999, "ballistic_conductance_along": {"[001]": {"in_quanta_of_2e2_over_h": 2.15, "per_area_of_the_cross_section_per_fOhm_m2": 0.241, "the_bulk's_per_fOhm_m2": 0.474, "over_the_bulk's": 0.509, "quanta_with_the_chemical_potential_shifted_by_eV": {"-0.2": 1.84, "-0.1": 2.16, "+0.1": 1.2, "+0.2": 1.78}, "conductivity_over_the_bulk's_if_all_states_had_one_lifetime": 0.141}}, "density_of_states_at_the_chemical_potential_per_eV_and_atom_of_the_conductor": 0.536, "the_bulk's_density_of_states": 0.31, "work_function_eV": 4.1, "excess_energy_eV_per_atom": 0.89, "excess_energy_per_nominal_surface_J_m2": 1.97}, "RPBE": {"lengths_scaled_by": 1.0134, "ballistic_conductance_along": {"[001]": {"in_quanta_of_2e2_over_h": 1.92, "per_area_of_the_cross_section_per_fOhm_m2": 0.21, "the_bulk's_per_fOhm_m2": 0.463, "over_the_bulk's": 0.453, "quanta_with_the_chemical_potential_shifted_by_eV": {"-0.2": 1.97, "-0.1": 2.09, "+0.1": 1.08, "+0.2": 1.71}, "conductivity_over_the_bulk's_if_all_states_had_one_lifetime": 0.113}}, "density_of_states_at_the_chemical_potential_per_eV_and_atom_of_the_conductor": 0.548, "the_bulk's_density_of_states": 0.316, "work_function_eV": 3.98, "excess_energy_eV_per_atom": 0.753, "excess_energy_per_nominal_surface_J_m2": 1.62}, "PBEsol+SOC": {"lengths_scaled_by": 0.999, "ballistic_conductance_along": {"[001]": {"in_quanta_of_2e2_over_h": 2.05, "per_area_of_the_cross_section_per_fOhm_m2": 0.23, "the_bulk's_per_fOhm_m2": 0.471, "over_the_bulk's": 0.489, "quanta_with_the_chemical_potential_shifted_by_eV": {"-0.2": 1.87, "-0.1": 2.16, "+0.1": 1.33, "+0.2": 1.76}, "conductivity_over_the_bulk's_if_all_states_had_one_lifetime": 0.136}}, "density_of_states_at_the_chemical_potential_per_eV_and_atom_of_the_conductor": 0.535, "the_bulk's_density_of_states": 0.309}}, "agreement_on_the_conductance_per_area": {"[001]": {"range_across_methods_as_percent_of_their_mean": 14, "it_is": "below the bulk's in every method"}}, "inside_the_wire": {"about": "In r²SCAN. The shares of the conductance along [001] weigh each state by its projections on the atoms' spheres, which favour d orbitals.", "a_bond_joins_atoms_of_the_ideal_cut_within_A": 3.33, "percent_of_the_bulk's_bonds_lost": 30, "mean_change_in_a_bond's_length_percent": 5.5, "widest_distance_across_between_nuclei_A": 8.4, "percent_of_atoms_that_lost_a_bond": 78, "percent_of_the_conductance_on_those": 80}, "structure_in_r²SCAN": {"repeat_A": [[8.849, 0.0, 0.0]], "currents'_directions": {"[001]": [1.0, 0.0, 0.0]}, "atoms_A": [["Hf", 0.358, 5.574, 7.108], ["Al", 3.85, 6.145, 7.803], ["Al", 2.335, 5.49, 9.872], ["Al", 7.014, 5.309, 10.187], ["Al", 7.268, 3.631, 8.132], ["Al", 2.501, 3.911, 7.814], ["Hf", 4.846, 3.807, 9.348], ["Al", 0.53, 3.731, 9.676], ["Al", 6.488, 6.305, 7.826], ["Al", 2.191, 7.956, 6.26], ["Hf", 4.608, 6.933, 10.518], ["Al", 0.103, 7.015, 9.932], ["Al", 2.759, 5.568, 5.391], ["Al", 7.167, 5.421, 4.852], ["Hf", 0.211, 5.17, 12.095], ["Hf", 5.101, 4.122, 6.152], ["Al", 3.243, 4.969, 12.248], ["Al", -0.826, 3.139, 5.594], ["Al", 5.826, 4.81, 12.374], ["Al", 1.695, 2.769, 12.063], ["Hf", 0.512, 1.818, 7.7], ["Al", 3.604, 1.654, 7.263], ["Al", 2.653, 1.976, 9.68], ["Al", 6.857, 1.091, 9.182], ["Hf", 5.113, 7.199, 5.509], ["Al", -0.658, 7.677, 5.244], ["Al", 7.115, 7.201, 12.044], ["Al", 2.075, 7.336, 11.757], ["Al", 1.888, 3.051, 5.502], ["Al", 6.23, 1.562, 6.77], ["Hf", -0.218, 8.53, 7.697], ["Al", 4.943, 8.596, 7.932], ["Al", 2.317, 8.121, 9.01], ["Al", 6.758, 8.528, 9.777], ["Hf", -1.523, 2.715, 11.249], ["Al", 4.42, 2.432, 11.846]]}, "notes_on_the_results": {"doubts": ["An atom moved by 2.0 Å from the ideal cut, so this has partly rebuilt itself, and may no longer have the named faces or the crystal's packing.", "One of PBEsol's two first relaxations ran out of steps, and might have ended lower.", "In r²SCAN the conductance changes by over half within 0.1 eV of the chemical potential, so a small error in the levels would move it much."]}, "run_times": ["r²SCAN relaxation of a bulk crystal, in VASP, 2 runs (4 atoms): 52 to 136 s each on 16 vCPUs (AMD EPYC).", "r²SCAN bands of a bulk crystal, in VASP (4 atoms): 878 s on 32 vCPUs (AMD EPYC).", "PBEsol relaxation of a bulk crystal, in VASP, 2 runs (4 atoms): 27 to 42 s each on 16 vCPUs (AMD EPYC, Intel Xeon).", "PBEsol bands of a bulk crystal, in VASP (4 atoms): 510 s on 32 vCPUs (AMD EPYC).", "RPBE relaxation of a bulk crystal, in VASP, 2 runs (4 atoms): 23 to 39 s each on 16 vCPUs (AMD EPYC, Intel Xeon).", "RPBE bands of a bulk crystal, in VASP (4 atoms): 536 s on 32 vCPUs (AMD EPYC).", "PBEsol bands with spin–orbit coupling of a bulk crystal, in VASP (4 atoms): 1,892 s on 32 vCPUs (AMD EPYC).", "PBEsol relaxation of a wire, in VASP, which ended unfinished, 6 runs (36 atoms): 1,325 to 4,347 s each on 32 vCPUs (AMD EPYC, Intel Xeon).", "PBEsol relaxation of a wire, in VASP (36 atoms): 501 s on 32 vCPUs (AMD EPYC).", "r²SCAN relaxation of a wire, in VASP, which ended unfinished, 3 runs (36 atoms): 8,470 to 9,523 s each on 32 vCPUs (Intel Xeon).", "r²SCAN relaxation of a wire, in VASP (36 atoms): 2,134 s on 32 vCPUs (Intel Xeon).", "r²SCAN single point of a wire, in VASP, 2 runs (36 atoms): 905 to 1,463 s each on 32 vCPUs (AMD EPYC, Intel Xeon).", "r²SCAN bands of a wire, in VASP (36 atoms): 2,034 s on 32 vCPUs (Intel Xeon).", "r²SCAN single point of a bulk crystal, in VASP (4 atoms): 68 s on 16 vCPUs (AMD EPYC).", "PBEsol bands of a wire, in VASP (36 atoms): 1,413 s on 32 vCPUs (AMD EPYC).", "PBEsol single point of a bulk crystal, in VASP (4 atoms): 41 s on 16 vCPUs (AMD EPYC).", "RPBE bands of a wire, in VASP (36 atoms): 1,151 s on 32 vCPUs (Intel Xeon).", "RPBE single point of a bulk crystal, in VASP (4 atoms): 94 s on 16 vCPUs (AMD EPYC).", "PBEsol bands with spin–orbit coupling of a wire, in VASP (36 atoms): 3,300 s on 32 vCPUs (AMD EPYC)."]}